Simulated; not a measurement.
{"formula": "SrNi4Ga2", "space_group": "I4/mcm", "property": "optical response and colour of a metal", "method": {"name": "r²SCAN", "program": "dft", "known_error": "In our tests on 21 metals, its reflectance near 633 nm missed the measured one by 4 percentage points in the median, but by 19 to 28 in copper, TiN and AuAl₂, and in an earlier test by 38 in VN."}, "notes": ["The spectrum is that of independent particles, without local fields or spin–orbit coupling. The free electrons' damping isn't calculated, but taken as 0.1 eV. The transitions between bands are smeared by 0.1 eV, and their lifetimes, which would smooth peaks and dips, are left out.", "A reflectance is a flat surface's at normal incidence, and the colour is that of its mirror reflection in daylight. They and ε are means over polarisations. The film is free-standing and has that mean ε, and the sunlight is AM1.5G. The sphere is far smaller than the wavelength, and a value for a range is a mean over photon energy.", "The lowest plasmon is taken as the first energy at which ε₁ rises through zero with an ε₂ under 2, or under 5 if that zero is sharp. The strongest peak of energy loss can lie far higher. Over 8 eV ε₁ often grazes zero, so the plasmon can be many eV wide, and another zero could have counted. Its energy hasn't been tested against measurement."], "values": {"unscreened_plasma_energy_of_free_electrons_eV": 3.31, "least_unscreened_plasma_energy_over_polarisations_eV": 2.67, "polarisation_of_plasmon_and_onset": "along c", "lowest_plasmon_eV": 12.53, "interband_onset_eV": null, "reflectance_percent": {"450 nm": 46, "550 nm": 52, "633 nm": 56, "650 nm": 56}, "permittivity_at_633_nm": {"ε1": -4.6, "ε2": 15}, "interband_ε2": {"0.5 eV": 60, "0.75 eV": 49, "1 eV": 37, "1.25 eV": 25, "1.5 eV": 20, "2 eV": 14, "3 eV": 9.0, "5 eV": 5.9}, "plasmonic_quality_−ε1/ε2_at_633_nm": 0.31, "colour_CIELAB": {"L*": 77, "a*": 1, "b*": 7, "C*": 7}, "sunlight_absorbed_by_an_opaque_piece_percent": 41, "daylight_through_a_10_nm_film_percent": 33, "width_of_hyperbolic_range_eV": 0.0, "absorption_of_a_small_sphere_in_water_um2_per_um3": {"400 to 700 nm": 23, "700 to 1350 nm": 5.8}, "mean_interband_ε2_from_800_to_2500_nm": 37}, "structure": {"cell": {"a": 7.531, "c": 7.366}, "sites": [["Sr", "4a", 0, 0, 0.25], ["Ni", "16l", 0.1369, 0.6369, 0.1611], ["Ga", "8h", 0.3418, 0.8418, 0]], "relaxed_in": "r²SCAN", "starting_structure": "a calculated one, made by putting other elements into a structure from the Materials Project or the Crystallography Open Database and relaxing it with the learned potential PET-OMat"}, "ground_state": {"method": "r²SCAN", "program": "dft", "energy_above_hull_meV_per_atom": 46, "magnetic_order": "none"}, "notes_on_the_results": {"notes": ["The free electrons' plasma energy is 3.31 eV (2.7 across c and 4.3 along c). The plasmon is given for light polarised along c, where the crystal conducts best. That polarisation's ε₁ first rises through zero at 4.17 eV, but with an ε₂ of 5.3 that is too damped to count as a plasmon. The lowest zero that is sharp, or has little loss, is the plasmon at 12.53 eV.", "For light polarised along c, the ε₂ of the transitions between bands is already over 1 at 0.3 eV, the lowest energy that is looked at, so no onset is given. A clear window, in which it stays under 1 just above the plasmon, is looked for only where the plasmon lies under 5 eV.", "At 633 nm, depending on the polarisation, it reflects 57% across c and 54% along c, a contrast of 3 points.", "The absorption of a small sphere of it in water has no strong, clear peak between 0.5 and 5 eV, but rises to 72 μm² per μm³ by 5 eV. The sphere's plasmon needs ε₁ near −3.5 and a small ε₂.", "From 3.09 eV to 3.80 eV, ε₁ is negative for one polarisation and positive for another, and that is the widest of several such stretches. But to count as hyperbolic it has to be larger in size than ε₂ in both, and no such range is 0.05 eV wide. Within that stretch it comes nearest at 3.64 eV, where ε is 2.1 + 9.3i across c and −2.3 + 7.3i along c."]}, "run_times": {"this_property": ["r²SCAN single point with independent-particle optics (14 atoms, 256 k-points, 225 bands, k·p interpolation between the k-points): 2.3 min on 4 vCPUs (AMD EPYC)."]}}